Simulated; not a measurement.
{"formula": "Na4CrO4", "space_group": "P-1", "property": "refractive index and optical absorption", "method": {"name": "r²SCAN+U by independent particles, moved to HSE06's gap, without excitons, local fields, phonons or spin–orbit coupling", "program": "dft", "known_error": "We have no test on magnets, and in our tests on 54 other crystals with direct gaps over 1.2 eV, it missed the refractive index measured below the gap by 3% on average."}, "notes": ["In a magnet one shift for all transitions is crude, and those within an ion's own shell, which colour many such crystals, are missing.", "The onsets share the error of HSE06's gap. In our tests on 44 magnetic insulators of 3d metals, HSE06 missed the measured gap, mostly an edge of absorption, by 0.7 eV on average, and was usually too wide.", "The remaining notes are on the crystal's structure and ground state.", "In our tests on oxides, the gap in r²SCAN with a U missed measured ones by 0.5 eV on average, and was about as often too wide as too narrow.", "r²SCAN+U can choose the wrong magnetic order, or give one to a crystal that really has none."], "caution": "The crystal's structure or ground state is in some doubt; see the notes after the results.", "structure": {"cell": {"a": 5.67, "b": 5.671, "c": 8.577, "alpha": 81.13, "beta": 71.39, "gamma": 68.27}, "sites": [["Na", "2i", 0.0203, 0.266, 0.4335], ["Na", "2i", 0.1044, 0.7333, 0.1814], ["Na", "2i", 0.2588, 0.2459, 0.0134], ["Na", "2i", 0.4483, 0.2411, 0.6025], ["Cr", "2i", 0.344, 0.7202, 0.7565], ["O", "2i", 0.1379, 0.5292, 0.8034], ["O", "2i", 0.2047, 0.9727, 0.6229], ["O", "2i", 0.3372, 0.4725, 0.3614], ["O", "2i", 0.3497, 0.8475, 0.9293]], "relaxed_in": "r²SCAN+U (U = 1 eV on Cr)", "starting_structure": "a calculated one from the Materials Project"}, "values": {"refractive_index_at_long_wavelengths": 1.7, "electronic_permittivity": 2.87, "refractive_index_at_589_nm": 1.74, "refractive_index_at_589_nm_by_polarisation": {"at 52° from b": 1.71, "at 40° from a": 1.73, "at 38° from c": 1.76}, "birefringence_at_long_wavelengths": 0.04, "birefringence_at_589_nm": 0.046, "abbe_number": 22, "onset_of_direct_absorption_at_1_per_μm_eV": 3.49, "onset_above_band_gap_eV": 0.32, "onset_of_direct_absorption_at_10_per_μm_eV": 3.9, "direct_absorption_at_589_nm_per_μm": 0, "efficiency_of_an_ideal_solar_cell_0.5_μm_thick_by_direct_absorption_percent": 1.2}, "ground_state": {"method": "r²SCAN+U", "program": "dft", "energy_above_hull_meV_per_atom": 0, "magnetic_order": "ferromagnetic", "kind_of_order_is_decided_in_this_method": false}, "notes_on_the_results": {"notes": ["Every transition is moved up by 1.41 eV, which makes the least direct gap 3.41 eV, as in HSE06. The band gap in HSE06 is 3.18 eV, and without phonons nothing is absorbed between the two.", "The transition across r²SCAN+U's least direct gap, at Γ, is forbidden or nearly so: its Kane energy 2|p|²/m is under 0.01 eV. The first transition at that point whose mean Kane energy is 1 eV or more lies 3.01 eV higher.", "Some polarisation reaches 1 per μm at 3.46 eV, and at 3.56 eV all of them do, a spread of 0.10 eV. The first polarisation lies at 43° from b and the last at 52° from a, 75° apart.", "Up to 10 eV, the mean ε₂, smoothed, has peaks of 0.93 at 3.9 eV, 1.9 at 6.5 eV, 5.1 at 7.2 eV and 5.8 at 8.2 eV.", "Sunlight (AM1.5G) offers 1.1 mA/cm² above the band gap of 3.18 eV, of which a film 500 nm thick on a mirror, with no reflection at its front, absorbs 0.5 by direct transitions. With only the radiative loss of a perfect absorber with that gap, a film's efficiency would be 1.2%.", "The remaining notes are on the crystal's structure and ground state.", "The magnetic order is undecided, since the lowest states are too close to rank with confidence.", "The gap depends on the order: in r²SCAN+U and on the same k-points, another state, with opposed spins and no net moment, has a gap that is 0.12 eV wider."]}, "run_times": {"this_property": ["HSE06 single point with band energies (18 atoms, 40 k-points, bands at 5 k-points, spin-polarised): 62 s on 16 vCPUs (AMD EPYC).", "r²SCAN+U single point with independent-particle optics, 2 runs (18 atoms, 168 k-points, spin-polarised): 52 s (1 k-point for the optics, 36 empty bands) and 9.9 min (63 empty bands) on 16 vCPUs (AMD EPYC).", "Together these used 3.1 vCPU-hours."]}}